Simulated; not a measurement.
{"formula": "Ca2NbO3N", "space_group": "Cmc2_1", "property": "Seebeck coefficient against doping and temperature", "of": {"carriers": "electrons"}, "method": {"name": "Boltzmann equation at a constant relaxation time, on r²SCAN's bands with spin–orbit coupling", "program": "The DFT code and BoltzTraP2 26.3.1", "known_error": "In our only tests with gaps over 1 eV in r²SCAN, on three oxides and TiCoSb, whose gaps reach 2.2 eV, it fell short of all 14 measured coefficients, typically by a third."}, "notes": ["BoltzTraP2 interpolated the bands from 248 k-points that symmetry leaves distinct, and misses further points near the edges by about 1 meV.", "Each mass is that of one parabolic band with as many electrons and the same conductivity or Seebeck coefficient.", "The values without an axis are for grains of all orientations side by side.", "While one sign of carrier conducts, the coefficient depends on how the relaxation time changes with energy, and not on its length. The second set of values has scattering in proportion to the density of states, which in doped crystals missed measurements by more, nearly always falling short, and sometimes had the wrong sign.", "The highest power factor is sought among the dopings of 10¹⁷ to 10²¹ per cm³ that give the coefficient the carriers' own sign, and leave the Fermi level within 0.5 eV of the gap.", "Doping only moves the Fermi level in the static crystal's bands, which is crude at 10²¹ per cm³. Phonon drag and polarons are left out, and whether the crystal can be so doped or so heated isn't calculated.", "The remaining notes are on the crystal's structure and ground state.", "In a wide-gap oxide of Ti, V, Nb, Ta, Mo or W, the gap in r²SCAN is typically 0 to 15% below the measured edge of absorption, by our tests."], "structure": {"cell": {"a": 11.104, "b": 6.1, "c": 5.836}, "sites": [["Ca", "8b", 0.148, 0.155, 0], ["Nb", "4a", 0, 0.3088, 0.4592], ["O", "4a", 0, 0.08, 0.7026], ["O", "8b", 0.1695, 0.2167, 0.398], ["N", "4a", 0, 0.4299, 0.1207]], "relaxed_in": "r²SCAN", "starting_structure": "a guess, made by putting other elements into another crystal's structure, and relaxing or resizing it with learned potentials"}, "values": {"net_doping_per_cm3": [1e+18, 1e+19, 1e+20, 1e+21], "seebeck_coefficient_microvolt_per_K": {"300 K": [-531, -337, -172, -68], "600 K": [-670, -472, -283, -126], "900 K": [-742, -544, -348, -169]}, "seebeck_coefficient_with_scattering_by_density_of_states_microvolt_per_K": {"300 K": [-442, -248, -74, -3], "600 K": [-558, -361, -171, -28], "900 K": [-636, -438, -243, -72]}, "seebeck_coefficient_by_axis_microvolt_per_K": {"a": {"300 K": [-530, -337, -179, -82], "600 K": [-679, -482, -292, -127], "900 K": [-742, -544, -347, -162]}, "b": {"300 K": [-510, -314, -144, -64], "600 K": [-651, -454, -267, -137], "900 K": [-741, -543, -349, -181]}, "c": {"300 K": [-539, -345, -180, -68], "600 K": [-675, -477, -286, -123], "900 K": [-742, -544, -348, -166]}}, "conductivity_over_relaxation_time_1e18_per_ohm_m_s": {"300 K": [0.034, 0.33, 3.0, 18], "600 K": [0.022, 0.22, 2.1, 15], "900 K": [0.015, 0.15, 1.4, 12]}, "conductivity_over_relaxation_time_by_axis_1e18_per_ohm_m_s": {"a": {"300 K": [0.0059, 0.058, 0.52, 3.8], "600 K": [0.0041, 0.04, 0.39, 3.0], "900 K": [0.0028, 0.028, 0.27, 2.3]}, "b": {"300 K": [0.027, 0.26, 2.2, 8.8], "600 K": [0.014, 0.14, 1.3, 8.3], "900 K": [0.0092, 0.092, 0.89, 7.0]}, "c": {"300 K": [0.069, 0.68, 6.4, 43], "600 K": [0.048, 0.48, 4.6, 34], "900 K": [0.033, 0.33, 3.2, 26]}}, "fermi_level_above_the_conduction_band_bottom_eV": {"300 K": [-0.09, -0.03, 0.05, 0.16], "600 K": [-0.26, -0.14, -0.02, 0.13], "900 K": [-0.48, -0.3, -0.12, 0.08]}, "conductivity_mass_in_electron_masses": {"300 K": [0.83, 0.84, 0.93, 1.5], "600 K": [1.3, 1.3, 1.4, 1.9], "900 K": [1.9, 1.9, 2.0, 2.4]}, "seebeck_mass_in_electron_masses": {"300 K": [1.3, 1.4, 1.6, 2.3], "600 K": [2.0, 2.0, 2.1, 2.4], "900 K": [2.3, 2.3, 2.3, 2.4]}, "highest_power_factor_over_relaxation_time_1e10_W_per_m_K2_s": {"300 K": 11, "600 K": 25, "900 K": 33}, "doping_at_that_power_factor_per_cm3": {"300 K": 4e+20, "600 K": 6e+20, "900 K": 9e+20}, "seebeck_coefficient_at_that_power_factor_microvolt_per_K": {"300 K": -110, "600 K": -156, "900 K": -174}, "gap_of_these_bands_eV": 3.49}, "ground_state": {"method": "r²SCAN", "program": "dft", "energy_above_hull_meV_per_atom": 2, "magnetic_order": "none"}, "notes_on_the_results": {"notes": ["The bands have a gap of 3.49 eV, against a gap of 3.54 eV without spin–orbit coupling.", "Within 0.3 eV of their bottom, the conduction bands have minima at a point near k = (0.99, 0.35, 0) (2 valleys, in one spin–orbit branch), at a point near k = (0, 0.64, 0) (2 valleys, in one spin–orbit branch, 0.08 eV higher) and at the zone-boundary point k = (1, 0, 0) (one valley, 0.11 eV higher). Here k is in the reciprocal axes of the conventional cell. Valleys with a barrier of under 15 meV between them count as one. Where the coupling parts the spins, a valley that is named for a point may lie beside it."]}, "run_times": {"this_property": ["r²SCAN+SOC single point with band energies, 3 runs (14 atoms, 48 k-points): from 12 s (bands at 42 k-points) to 61 s (bands at 124 k-points) on 16 vCPUs, summing to 1.9 min.", "BoltzTraP2, band interpolation and Boltzmann transport (14 atoms, 26 bands, 248 irreducible k-points): 8 s on 4 vCPUs (AMD EPYC).", "BoltzTraP2, band interpolation and search for valleys (14 atoms, 26 bands, 248 irreducible k-points): 4 s on 4 vCPUs (AMD EPYC).", "Together these used 30 vCPU-minutes."]}}